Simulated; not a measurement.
{"what": "the Zn 2p, In 3d and O 1s XPS lines at a defect", "defect": "a vacancy of O", "place": "4.0 Å into the amorphous In₃GaZn₂O₈ from interface 1, amorphous In₃GaZn₂O₈ under amorphous HfO₂", "stack": "amorphous HfO₂ on amorphous In₃GaZn₂O₈", "series": ["XPS lines: the O vacancy in a stack of amorphous HfO₂ on amorphous In₃GaZn₂O₈, by its depth at interface 1, amorphous In₃GaZn₂O₈ under amorphous HfO₂"], "model": "The clean cell has 260 atoms and is 11.0 × 11.0 Å in the plane. It repeats 14 Å of amorphous In₃GaZn₂O₈ and 12 Å of amorphous HfO₂, with no vacuum. The periodic stack has 14 Å of amorphous In₃GaZn₂O₈ and 12 Å of amorphous HfO₂, with two abrupt interfaces and no hydrogen. Both glasses were melted and quenched together, with walls to keep their cations from mixing, on the learned potential NEP89, and then annealed on the learned potential PET-MAD, while a restraint kept the layers from polarising along the normal. This one was chosen from 8 that r²SCAN relaxed, by their energies, gaps, built-in fields and odd coordinations. It was quenched as InGaZnO₄, and In then replaced half of the Ga, evenly in depth and on the sites with more neighbours. r²SCAN aged it by keeping whichever of 812 local disturbances lowered it, and relaxed its atoms and its period at a fixed area. The glass rearranged on that replacement, with atoms moving by up to 2.3 Å, so a site may have other neighbours than in the InGaZnO₄ stack. The disorder of so small a cell leaves a built-in field of about 0.4 V/nm in the amorphous In₃GaZn₂O₈, in r²SCAN. It is one model of many possible local structures.", "method": "XPS binding energies by ΔSCF in VASP 6.6.1, with plane waves to 420 eV and PAW potentials, in the screened hybrid HSE06, the meta-GGA r²SCAN and the GGA PBEsol, each self-consistent. A binding energy is the total energy with one core electron taken from one atom, less the ground state's, with the atoms held. The valence electrons relax about the hole. The hole is spherical and has no spin, and the other core electrons are frozen, so there are no multiplets, spin–orbit splittings, satellites or widths. The structures were relaxed beforehand in our DFT code's HSE06. The runs have the one k-point (¼, ¼, ¼). The electron leaves the cell, and the hole's periodic images are removed by this study's own solution of Komsa and Pasquarello's model, with the layers' calculated optical permittivities. That leaves a lone hole at its nearest interface, with the thick layer on each side going on for ever, and with any layer of under 8.5 Å between them as it is. No layer has free carriers. The defect has the lowest form that a search found near its site, from starts that were built by rule or proposed by learned potentials. It's named as it was built, and its bonds show what it became. Only a few of the added and near atoms have a hole. Most near ones were picked for a bond to an added atom or for the largest change of their potential in our DFT code, so they aren't typical. Each charge has the spin that a search for lower electronic states found in our DFT code, and keeps it with the hole. Of the charges that stayed at the defect, those given are up to three that HSE06 has lowest as the Fermi level crosses the upper half of the gap of amorphous In₃GaZn₂O₈, with the one at its top, and the neutral one of a bare O vacancy. None under −4 was tried, and those over +4 only for some impurities and added protons. The defect's own images are removed by that model too, with static permittivities, and its cell is lined up with the clean stack at the far atoms. The PAW files are Ga_d, Hf_sv_GW, In_d, O and Zn. VASP's warning from BRMIX comes once, as a charged cell's run starts from neutral atoms' densities, and is harmless there. Where mixing didn't settle, a run went on by direct minimisation, and any error from FEXCP is that first try's.", "known_errors": "Against measurements, this study's HSE06 values (r²SCAN's at metals) were off on average by 0.32 eV (28.4%) in 55 shifts of atoms at interfaces or defects (with the right sign in 50 of the 51 of 0.3 eV or more), 0.33 eV (12.1%) in 16 shifts between layers (with the right sign in 16 of the 16 of 0.3 eV or more) and 0.42 eV (42% of a typical shift of 1 eV) in 38 lines counted from another element's or from a metal's Fermi level. Our marks are 25% with nine right signs in ten for each of the first two groups, and 0.5 eV for the third. By those, the first misses. Without GeO₂'s values, whose miss led us to change Ge's PAW file, the first group was 0.29 eV (26.6%) off, and the first misses. 49 more measured values have no calculated one. A measured peak's assignment to a bonding is itself often inferred, and some were measured on another shell, as Ga's and Ge's 3d. Of the shifts in the first two groups, In's 2 were 0.20 eV (41%) off, too small; O's 12 were 0.50 eV (32.1%) off. As a test of the frozen core, HSE06's shifts between gas molecules were set against all-electron ΔSCF in PySCF: Zn 2p was, on average over 2 shifts, 0.07 eV (5%) too small; In 3d was, in one shift, within 0.01 eV (1%); O 1s was, on average over 15 shifts, 0.02 eV (1%) off. In r²SCAN, a cell of twice the area moved six shifts in three clean stacks by up to 0.04 eV (4% of a shift of 1 eV), and a 4 × 4 mesh of k-points by up to 0.01. A shift between two layers includes this model's interface dipole. Its error can only be judged from the band offsets, which have the functional's own error too. Over this study's defects the size checks average 0.02, 0.03 and 0.07 eV at charges 0, ±1 and ±2 (about 9, 3 and 6% of the initial-state changes), though far-reaching forms have none. At ±3 and ±4, where few have one, the correction for the defect's images averages 0.4 eV (25%). No higher charge has one, so those are the least sure. ", "notes": ["With the defect in charge +2, the defect has rebonded, and left the site at which it was built; O218 lies 2.6 Å from its own site in the clean stack; O218 has moved onto the site of O249.", "With the defect in charge 0, the defect has rebonded, and left the site at which it was built; O218 lies 1.4 Å from its own site in the clean stack; 7 bonds beyond the defect's own atoms have formed or broken, so the changes include a rearrangement of the stack."], "conventions": "A shift is positive where the binding energy is higher, and counts from a layer's mean line in the clean stack: Zn 2p, In 3d and O 1s from that of the amorphous In₃GaZn₂O₈ and O 1s from that of the amorphous HfO₂. A mean line is that of the layer's regular inner atoms, with their mean initial state and the mean screening of up to three of them. A shift's initial-state part is that of the core's Kohn–Sham level in the ground state, and its final-state part is the rest, which comes from how the hole is screened. Where both layers have an element, each atom's shift counts from the layer in which it lies. No shift between the two layers is given, since this model's interface dipole is probably far from a real stack's. Each binding energy is calculated as a difference from the same line in a gas, and put on an absolute scale by the measured Zn 2p₃/₂ at 1029.1 eV in Zn (as given in J. Chem. Phys., 68, 696, 1978) and O 1s at 539.9 eV in H₂O (as given in Huang, J. Chem. Theory Comput., 20, 7990, 2024). A shift uses no measured value. The valence edge of amorphous In₃GaZn₂O₈ is its bulk's, at the layer's middle in the clean stack, in each functional's own bands, and a crystal's includes spin–orbit coupling. Its distance from this cell's last filled level is our DFT code's, with r²SCAN's for PBEsol. A measurement from the Fermi level is higher by that level's height over the edge. An IAO charge is an atom's charge in our DFT code's intrinsic atomic orbitals, in HSE06, without the hole. Atoms keep their numbers in the clean stack. A depth counts from the plane that divides two layers, which an interface's own atoms can lie on either side of. Interface 1 is amorphous In₃GaZn₂O₈ under amorphous HfO₂. Interface 2 is amorphous In₃GaZn₂O₈ over amorphous HfO₂. Added atoms follow the last. A change is an atom's binding energy with the defect, less its own in the clean stack. Places in Å count from the defect's centre, with z across the layers. A size check is what a cell of twice the area, relaxed again, would add to a line's initial-state part, going by the potential at that atom in our DFT code's HSE06. The values don't include it.", "mean_lines_of_the_clean_stack": [{"line": "In 3d", "layer": "amorphous In₃GaZn₂O₈", "inner_atoms": 18, "of_which_a_hole_counts_in_the_mean": 3, "shift_eV": "the zero", "In 3d binding energy from the valence edge of amorphous In₃GaZn₂O₈, less that of gaseous InCl₃ from the vacuum, eV": {"HSE06": -11.03, "r²SCAN": -10.23, "PBEsol": -9.99}, "standard_deviation_of_their_initial_state_shifts_in_PBEsol_eV": 0.2, "slope_of_the_layer's_initial_state_shifts_along_z_in_PBEsol_eV_per_nm": -0.44, "part of the line that is screening by the other layers, in the continuum model, eV": 0.0}, {"line": "Zn 2p", "layer": "amorphous In₃GaZn₂O₈", "inner_atoms": 9, "of_which_a_hole_counts_in_the_mean": 3, "shift_eV": "the zero", "Zn 2p₃/₂ binding energy from the valence edge of amorphous In₃GaZn₂O₈, eV": {"HSE06": 1019.09, "r²SCAN": 1019.82, "PBEsol": 1019.96}, "standard_deviation_of_their_initial_state_shifts_in_PBEsol_eV": 0.28, "slope_of_the_layer's_initial_state_shifts_along_z_in_PBEsol_eV_per_nm": -0.44, "part of the line that is screening by the other layers, in the continuum model, eV": 0.0}, {"line": "O 1s", "layer": "amorphous In₃GaZn₂O₈", "inner_atoms": 45, "of_which_a_hole_counts_in_the_mean": 3, "shift_eV": "the zero", "O 1s binding energy from the valence edge of amorphous In₃GaZn₂O₈, eV": {"HSE06": 527.84, "r²SCAN": 528.68, "PBEsol": 529.04}, "standard_deviation_of_their_initial_state_shifts_in_PBEsol_eV": 0.3, "slope_of_the_layer's_initial_state_shifts_along_z_in_PBEsol_eV_per_nm": -0.44, "part of the line that is screening by the other layers, in the continuum model, eV": 0.0}, {"line": "O 1s", "layer": "amorphous HfO₂", "inner_atoms": 43, "of_which_a_hole_counts_in_the_mean": 3, "shift_eV": "the zero", "standard_deviation_of_their_initial_state_shifts_in_PBEsol_eV": 0.28, "slope_of_the_layer's_initial_state_shifts_along_z_in_PBEsol_eV_per_nm": 0.06, "part of the line that is screening by the other layers, in the continuum model, eV": 0.0}], "the_same_atoms_in_the_clean_stack": [{"atom": "Zn42", "place": "5.3 Å into the amorphous In₃GaZn₂O₈ from interface 1", "bonds_angstrom": {"O235": 1.976, "O249": 2.038, "O260": 2.065, "O112": 2.108, "O218": 2.181}, "iao_charge": 1.53, "Zn 2p shift, eV": {"HSE06": -0.22, "r²SCAN": -0.21, "PBEsol": -0.21}, "parts_of_PBEsol's_shift_eV": {"initial_state": -0.28, "final_state": 0.07}}, {"atom": "In5", "place": "3.1 Å into the amorphous In₃GaZn₂O₈ from interface 1", "bonds_angstrom": {"O250": 2.017, "O249": 2.087, "O105": 2.123, "O191": 2.199, "O195": 2.416}, "iao_charge": 1.2, "In 3d shift, eV": {"HSE06": 0.34, "r²SCAN": 0.35, "PBEsol": 0.31}, "parts_of_PBEsol's_shift_eV": {"initial_state": 0.36, "final_state": -0.05}}, {"atom": "O218", "place": "3.6 Å into the amorphous In₃GaZn₂O₈ from interface 1", "bonds_angstrom": {"Ga20": 2.03, "In15": 2.093, "Zn42": 2.181, "In9": 2.47}, "iao_charge": -0.91, "O 1s shift, eV": {"HSE06": -0.82, "r²SCAN": -0.78, "PBEsol": -0.73}, "parts_of_PBEsol's_shift_eV": {"initial_state": -0.46, "final_state": -0.27}}], "with_the_defect": [{"charge": "+2", "net_spin_moment_mu_B": 0, "Fermi levels at which our DFT code's HSE06 has it lowest of the charges that stayed at the defect, in eV over the valence edge of amorphous In₃GaZn₂O₈ where that layer comes nearest, in a gap of 2.26 eV": [0.0, 2.26], "place": "4.0 Å into the amorphous In₃GaZn₂O₈ from interface 1", "new_bonds_angstrom": {"In2–O218": 2.18, "In3–O218": 2.27, "In5–O218": 2.1}, "broken_bonds_angstrom": {"In9–O218": 4.19, "In15–O218": 3.89, "Ga20–O218": 4.5}, "atoms_with_a_hole": [{"atom": "Zn42", "which": "2.1 Å from the defect's centre", "place": "5.5 Å into the amorphous In₃GaZn₂O₈ from interface 1", "bonds_angstrom": {"O235": 1.898, "O218": 1.99, "O260": 2.002, "O112": 2.116}, "iao_charge": 1.51, "Zn 2p shift, eV": {"HSE06": 0.65, "r²SCAN": 0.58, "PBEsol": 0.52}, "parts_of_PBEsol's_shift_eV": {"initial_state": 0.54, "final_state": -0.02}, "change_eV": {"HSE06": 0.87, "r²SCAN": 0.8, "PBEsol": 0.73}, "parts_of_PBEsol's_change_eV": {"initial_state": 0.82, "final_state": -0.09}, "size_check_eV": -0.05}, {"atom": "In5", "which": "2.2 Å from the defect's centre", "place": "3.1 Å into the amorphous In₃GaZn₂O₈ from interface 1", "bonds_angstrom": {"O250": 2.035, "O105": 2.084, "O218": 2.096, "O191": 2.132, "O195": 2.338}, "iao_charge": 1.2, "In 3d shift, eV": {"HSE06": 0.88, "r²SCAN": 0.83, "PBEsol": 0.74}, "parts_of_PBEsol's_shift_eV": {"initial_state": 0.79, "final_state": -0.05}, "change_eV": {"HSE06": 0.53, "r²SCAN": 0.48, "PBEsol": 0.43}, "parts_of_PBEsol's_change_eV": {"initial_state": 0.43, "final_state": 0.0}, "size_check_eV": -0.04}, {"atom": "O218", "which": "0.2 Å from the defect's centre", "place": "4.1 Å into the amorphous In₃GaZn₂O₈ from interface 1", "bonds_angstrom": {"Zn42": 1.99, "In5": 2.096, "In2": 2.177, "In3": 2.271}, "iao_charge": -0.94, "O 1s shift, eV": {"HSE06": 0.79, "r²SCAN": 0.75, "PBEsol": 0.67}, "parts_of_PBEsol's_shift_eV": {"initial_state": 0.88, "final_state": -0.21}, "change_eV": {"HSE06": 1.61, "r²SCAN": 1.53, "PBEsol": 1.4}, "parts_of_PBEsol's_change_eV": {"initial_state": 1.34, "final_state": 0.06}, "size_check_eV": -0.07}], "near_atoms_angstrom": {"O218": [-0.1, 0.19, -0.02], "In3": [1.62, -1.11, -0.74], "In2": [-0.67, -0.81, 1.83], "Zn42": [-1.14, 1.02, -1.5], "In5": [1.22, 1.52, 0.93], "O78": [1.34, -1.5, 1.83], "O105": [2.61, 0.78, -0.43], "O90": [-1.05, -2.63, 0.91], "O195": [-0.06, 1.01, 2.82], "O260": [0.09, 2.51, -2.0], "O101": [1.13, -1.35, -2.76], "O235": [-1.68, -0.15, -2.89], "O80": [1.29, -3.1, -0.35], "O212": [-2.79, -0.35, 1.93], "O112": [-3.11, 1.44, -0.87], "O250": [0.59, 3.43, 1.23], "Zn48": [-0.55, -3.61, -0.9]}, "PBEsol's initial-state changes of the near atoms' lines, with no hole, eV": {"O218 1s": 1.34, "In3 3d": 0.47, "In2 3d": 0.37, "Zn42 2p": 0.82, "In5 3d": 0.43, "O78 1s": 0.47, "O105 1s": 0.47, "O90 1s": 0.46, "O195 1s": 0.57, "O260 1s": 0.6, "O101 1s": 0.37, "O235 1s": 0.45, "O80 1s": 0.37, "O212 1s": 0.34, "O112 1s": 0.98, "O250 1s": 1.03, "Zn48 2p": 0.38}}, {"charge": "0", "net_spin_moment_mu_B": 0, "Fermi levels at which our DFT code's HSE06 has it lowest of the charges that stayed at the defect, in eV over the valence edge of amorphous In₃GaZn₂O₈ where that layer comes nearest, in a gap of 2.26 eV": "none", "place": "4.0 Å into the amorphous In₃GaZn₂O₈ from interface 1", "new_bonds_angstrom": {"In2–O218": 2.18, "In5–O218": 2.15, "In15–O250": 2.38, "In29–O105": 2.33, "Zn60–O213": 2.21, "Hf144–O195": 2.39}, "broken_bonds_angstrom": {"In3–O105": 3.29, "In5–O195": 3.6, "In9–O218": 3.6, "Ga20–O218": 3.45, "In26–O211": 3.23}, "atoms_with_a_hole": [{"atom": "Zn42", "which": "2.1 Å from the defect's centre", "place": "5.4 Å into the amorphous In₃GaZn₂O₈ from interface 1", "bonds_angstrom": {"O235": 1.914, "O218": 2.01, "O112": 2.018, "O260": 2.069}, "iao_charge": 1.51, "Zn 2p shift, eV": {"HSE06": 0.3, "r²SCAN": 0.3, "PBEsol": 0.28}, "parts_of_PBEsol's_shift_eV": {"initial_state": 0.42, "final_state": -0.14}, "change_eV": {"HSE06": 0.52, "r²SCAN": 0.51, "PBEsol": 0.5}, "parts_of_PBEsol's_change_eV": {"initial_state": 0.7, "final_state": -0.2}, "size_check_eV": 0.04}, {"atom": "In5", "which": "2.0 Å from the defect's centre", "place": "3.8 Å into the amorphous In₃GaZn₂O₈ from interface 1", "bonds_angstrom": {"O105": 2.062, "O218": 2.155, "O250": 2.166, "O191": 2.347, "In3": 2.82}, "iao_charge": 0.89, "In 3d shift, eV": {"HSE06": -0.14, "r²SCAN": -0.1, "PBEsol": -0.05}, "parts_of_PBEsol's_shift_eV": {"initial_state": 0.36, "final_state": -0.41}, "change_eV": {"HSE06": -0.49, "r²SCAN": -0.46, "PBEsol": -0.36}, "parts_of_PBEsol's_change_eV": {"initial_state": 0.0, "final_state": -0.36}, "size_check_eV": 0.0}, {"atom": "O218", "which": "1.5 Å from the defect's centre", "place": "3.4 Å into the amorphous In₃GaZn₂O₈ from interface 1", "bonds_angstrom": {"Zn42": 2.01, "In5": 2.155, "In2": 2.184, "In15": 2.271}, "iao_charge": -0.94, "O 1s shift, eV": {"HSE06": -0.18, "r²SCAN": -0.14, "PBEsol": -0.1}, "parts_of_PBEsol's_shift_eV": {"initial_state": 0.37, "final_state": -0.47}, "change_eV": {"HSE06": 0.64, "r²SCAN": 0.64, "PBEsol": 0.63}, "parts_of_PBEsol's_change_eV": {"initial_state": 0.83, "final_state": -0.2}, "size_check_eV": -0.02}], "near_atoms_angstrom": {"O218": [-0.78, 1.1, 0.65], "In5": [1.32, 1.42, 0.27], "Zn42": [-1.2, 1.05, -1.32], "In2": [-0.7, -0.75, 1.81], "In3": [1.61, -1.15, -0.84], "O90": [-1.07, -2.51, 0.78], "O78": [1.19, -1.6, 2.05], "O260": [0.21, 2.45, -1.91], "O235": [-1.56, -0.23, -2.69], "O80": [1.36, -3.15, -0.32], "O195": [-0.44, 0.73, 3.34], "O101": [1.15, -1.56, -2.87], "O212": [-2.88, -0.42, 1.97], "O112": [-3.13, 1.45, -0.9], "O191": [2.56, 1.12, 2.24], "O250": [0.79, 3.32, 1.17], "In15": [-1.07, 2.51, 2.41]}, "PBEsol's initial-state changes of the near atoms' lines, with no hole, eV": {"O218 1s": 0.83, "In5 3d": 0.0, "Zn42 2p": 0.7, "In2 3d": 0.06, "In3 3d": 0.16, "O90 1s": 0.09, "O78 1s": -0.15, "O260 1s": 0.57, "O235 1s": 0.32, "O80 1s": -0.04, "O195 1s": -0.38, "O101 1s": 0.05, "O212 1s": -0.26, "O112 1s": 0.45, "O191 1s": 0.1, "O250 1s": 0.31, "In15 3d": 0.22}}], "agreement_of_the_functionals_on_the_changes": {"margin": 0.1, "all methods": {"on_each_atom's_sign": {"agree": 6, "disagree": 0}, "on_each_pair's_order": {"agree": 13, "disagree": 0, "too_close_to_tell": 2}}, "r²SCAN against HSE06": {"on_each_atom's_sign": {"agree": 6, "disagree": 0}, "on_each_pair's_order": {"agree": 14, "disagree": 0, "too_close_to_tell": 1}, "mean_difference": -0.03, "mean_absolute_difference_as_percent_of_the_mean_size": 5.2, "mean_absolute_difference_in_changes_between_atoms_as_percent_of_their_mean_size": 6.9}, "PBEsol against HSE06": {"on_each_atom's_sign": {"agree": 6, "disagree": 0}, "on_each_pair's_order": {"agree": 13, "disagree": 0, "too_close_to_tell": 2}, "mean_difference": -0.0583, "mean_absolute_difference_as_percent_of_the_mean_size": 13.1, "mean_absolute_difference_in_changes_between_atoms_as_percent_of_their_mean_size": 18.6}}, "median minutes for one hole on 32 CPUs, with each functional starting from the last one's orbitals": {"PBEsol": 8.4, "r²SCAN": 8.4, "HSE06": 81.6}, "run_times": ["single points of the ground state in VASP, in PBEsol, then r²SCAN, then HSE06, 3 runs (259 to 260 atoms): 7,550 to 9,295 s each on 32 vCPUs (AMD EPYC).", "single points with a core hole in VASP, in PBEsol, then r²SCAN, then HSE06, 21 runs (259 to 260 atoms): 3,126 to 14,204 s each on 32 vCPUs (AMD EPYC, Intel Xeon)."]}